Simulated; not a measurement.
{"formula": "TlFe2S3", "space_group": "P2_1/m", "property": "altermagnetism and spin splitting", "method": {"name": "r²SCAN", "program": "dft", "known_error": "Its classing of a given order agreed with a second analysis for all 137 antiferromagnets in our tests, so it is as sure as the calculated order and structure."}, "notes": ["The values leave out spin–orbit coupling.", "The remaining notes are on the crystal's structure and ground state.", "r²SCAN can choose the wrong magnetic order, or give one to a crystal that really has none."], "caution": "The crystal's structure or ground state is in some doubt; see the notes after the results.", "values": {"is_altermagnet": false, "largest_spin_moment_within_a_sphere_μB": 3.07, "best_other_order_less_best_altermagnet_meV_per_magnetic_atom": -1.0}, "structure": {"cell": {"a": 7.185, "b": 5.47, "c": 7.228, "beta": 102.86}, "sites": [["Tl", "2e", 0.1711, 0.25, 0.3473], ["Fe", "4f", 0.364, 0.5001, 0.8424], ["S", "2e", 0.1162, 0.25, 0.7911], ["S", "2e", 0.6298, 0.25, 0.8993], ["S", "2e", 0.6311, 0.25, 0.3967]], "relaxed_in": "r²SCAN", "starting_structure": "a measured one from the Crystallography Open Database"}, "ground_state": {"method": "r²SCAN", "program": "dft", "energy_above_hull_meV_per_atom": 0, "magnetic_order": "antiferromagnetic"}, "notes_on_the_results": {"notes": ["In the calculated order, spins are parallel out to 2.65 Å, and opposed in all of the Fe–Fe pairs at 2.73 Å and in all at 3.81 Å. The real crystal's pattern can be another.", "It isn't an altermagnet, since a translation takes one spin's atoms to the other's, which makes the two spins' bands the same at every k-point. Of the orders that were searched, the best altermagnet lies 1 meV per Fe higher. That compares the best order of each sort on the structure and k-points of the search's rougher runs, and so leaves out what each gains by relaxing. The two oppose about the same shares of the near pairs of spins, so a list of orders by those shares may show them as one.", "The remaining notes are on the crystal's structure and ground state.", "The crystal's relaxation began in space group Cmcm with 12 atoms in the primitive cell, and didn't keep that symmetry.", "Without a U, the gap in r²SCAN of a compound with moments on an open d shell can be several times too narrow."]}}